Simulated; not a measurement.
{"formula": "C22H12S", "space_group": "P2_1", "property": "spin–orbit splittings at the band edges", "method": {"name": "r²SCAN with spin–orbit coupling", "program": "dft", "known_error": "In our tests on 11 semiconductors with no atom heavier than tellurium, r²SCAN's split-off energies were typically 5% under the measured ones (in Carrier and Wei, arXiv:cond-mat/0403409), while its gaps are usually too narrow, and its spin splittings have had only one test against measurement (Sakano et al., arXiv:1205.3005)."}, "notes": ["The bands, and so the gap, were made self-consistent with spin–orbit coupling, with no atom moved.", "Coordinates of k are in the reciprocal axes of the conventional cell.", "The remaining notes are on the crystal's structure and ground state.", "In a crystal of molecules, the gap in r²SCAN+rVV10 was typically 35 to 45% narrower than by G₀W₀ in our tests."], "values": {"r²SCAN_gap_without_the_coupling_eV": 2.02, "r²SCAN_gap_with_the_coupling_eV": 2.02, "valence_top_at": "near k = (0.5, 0.21, −0.5)", "conduction_bottom_at": "zone-boundary point k = (0, 0.5, 0.5)", "valence_spin_splitting_meV": 0, "conduction_spin_splitting_meV": 0}, "structure": {"cell": {"a": 8.196, "b": 3.794, "c": 21.163, "beta": 91.56}, "sites": [["C", "2a", 0.0249, -0.008, 0.0786], ["C", "2a", 0.0308, 0.7628, 0.7989], ["C", "2a", 0.0583, 0.8996, 0.737], ["C", "2a", 0.0752, 0.3996, 0.3062], ["C", "2a", 0.1253, 0.1326, 0.1846], ["C", "2a", 0.1336, 0.6159, 0.9066], ["C", "2a", 0.1343, 0.1921, 0.6098], ["C", "2a", 0.1489, 0, 0.1225], ["C", "2a", 0.1595, 0.7528, 0.8451], ["C", "2a", 0.1717, 0.3244, 0.5502], ["C", "2a", 0.2185, 0.029, 0.7219], ["C", "2a", 0.2281, 0.2705, 0.2896], ["C", "2a", 0.2527, 0.1383, 0.23], ["C", "2a", 0.2526, 0.1734, 0.659], ["C", "2a", 0.2647, 0.6039, 0.9505], ["C", "2a", 0.3162, 0.8784, 0.8294], ["C", "2a", 0.3266, 0.4456, 0.5381], ["C", "2a", 0.3398, 0.0123, 0.7678], ["C", "2a", 0.4087, 0.3003, 0.6448], ["C", "2a", 0.4178, 0.725, 0.9344], ["C", "2a", 0.4435, 0.8635, 0.8748], ["C", "2a", 0.4459, 0.4344, 0.5862], ["H", "2a", 0.0444, 0.8892, 0.0316], ["H", "2a", 0.0772, 0.3306, 0.5133], ["H", "2a", 0.2449, 0.4921, 0.9969], ["H", "2a", 0.2693, 0.9044, 0.111], ["H", "2a", 0.3274, 0.276, 0.3245], ["H", "2a", 0.3718, 0.0395, 0.2176], ["H", "2a", 0.354, 0.5497, 0.4919], ["H", "2a", 0.4318, 0.0304, 0.4221], ["H", "2a", 0.4617, 0.103, 0.7582], ["H", "2a", 0.4369, 0.4604, 0.1373], ["H", "2a", 0.5046, 0.2953, 0.681], ["H", "2a", 0.5186, 0.7084, 0.9685], ["S", "2a", 0.0671, 0.5558, 0.3832]], "relaxed_in": "r²SCAN+rVV10", "starting_structure": "a measured one from the Crystallography Open Database"}, "ground_state": {"method": "r²SCAN+rVV10", "program": "dft", "energy_above_hull_meV_per_atom": 143, "magnetic_order": "none"}, "notes_on_the_results": {"notes": ["Without the coupling, neither edge is a threefold level that lies clear of the other bands, so no split-off energy is given.", "Spins at the valence edge: the band's two branches lie within 1 meV of each other. The edge is a valley away from the k-points at which time reversal makes them meet, so it has no linear coefficient.", "Spins at the conduction edge: the band's two branches lie within 1 meV of each other. At the zone-boundary point k = (0, 0.5, 0.5) the level is fourfold, or nearly, so no one linear coefficient describes it.", "The remaining notes are on the crystal's structure and ground state.", "Its volume ends 6% smaller than in the measured structure from which it began. The calculation leaves out thermal and zero-point expansion."]}, "run_times": {"this_property": ["r²SCAN single point, 2 runs (70 atoms): 9 s (18 k-points) and 22 s (64 k-points) on 16 vCPUs (AMD EPYC).", "r²SCAN single point with band energies, 2 runs (70 atoms, 18 k-points): 20 s (bands at 29 k-points) and 46 s (bands at 67 k-points) on 16 vCPUs (AMD EPYC).", "r²SCAN+SOC single point with band energies (70 atoms, 18 k-points, with a search for the band edges over many further k-points): 3.1 min on 16 vCPUs (Intel Xeon).", "Together these used 75 vCPU-minutes."]}}